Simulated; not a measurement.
{"formula": "Ag2FeSnS4", "space_group": "I-42m", "property": "electronic permittivity and Born charges", "method": {"name": "HSE06 perturbation theory, with the ions held, on the structure from r²SCAN, in its magnetic order and averaged over that order's domains", "program": "dft", "known_error": "In our tests of HSE06 on 15 magnetic insulators, beside four in which it gave no value or didn't finish, the electronic permittivity was typically 6% from the measured one, and no crystal's mean error was much over 10%, except in two compounds of Eu, whose values were 20 and 51% too high."}, "notes": ["The structure's stability wasn't tested in HSE06.", "The values leave out spin–orbit coupling.", "The remaining notes are on the crystal's structure and ground state.", "r²SCAN can choose the wrong magnetic order, or give one to a crystal that really has none."], "caution": "Some of these results are doubtful; see the notes after them.", "structure": {"cell": {"a": 5.542, "c": 11.906}, "sites": [["Ag", "4d", 0, 0.5, 0.25], ["Fe", "2a", 0, 0, 0], ["Sn", "2b", 0, 0, 0.5], ["S", "8i", 0.2407, 0.2407, 0.1139]], "relaxed_in": "r²SCAN", "starting_structure": "a calculated one from the Materials Project"}, "values": {"electronic_permittivity": null, "refractive_index": null, "principal_refractive_indices": null, "birefringence": null, "reflectance_below_the_gap": null, "electronic_polarisability_Å3_per_formula_unit": null, "electronic_permittivity_tensor": null, "born_charges_e": null}, "ground_state": {"method": "r²SCAN", "program": "dft", "energy_above_hull_meV_per_atom": 26, "magnetic_order": "antiferromagnetic"}, "notes_on_the_results": {"notes": ["The numbers that follow are only as calculated, and are too unsure to count as results. The response to a field didn't converge with the k-points of our usual mesh, and a run on a finer one gave no result.", "Electronic permittivity ε∞, with the ions held: 6.25 in the plane of a and b and 6.25 along c, with a mean of 6.25. Well below the gap and above the vibrations, the mean gives a refractive index of 2.501, and the birefringence is 0.000.", "Born charges in e, as means over directions: Ag +1.07, Fe +1.73, Sn +3.04 (principal values +2.56, +3.28 and +3.28), S −1.73 (principal values −2.30, −1.62 and −1.26).", "Where the gap without exact exchange is narrow or closed, as it is here, HSE06's electronic permittivity can be far off.", "The remaining notes are on the crystal's structure and ground state.", "Without a U, the gap in r²SCAN of a compound with moments on an open d shell can be several times too narrow."]}, "run_times": {"this_property": ["HSE06 single point (16 atoms, 24 k-points, spin-polarised): 65 s on 16 vCPUs (AMD EPYC).", "HSE06 DFPT permittivity and Born charges with their ground state (16 atoms, 24 k-points, spin-polarised): 69 min on 32 vCPUs (AMD EPYC).", "PBEsol+U single point, 4 runs (16 atoms, spin-polarised): from 16 s (25 k-points, light settings) to 20 s (30 k-points) on 4 vCPUs (AMD EPYC), summing to 73 s.", "PBEsol+U single point (16 atoms, 120 k-points, spin-polarised): 17 s on 16 vCPUs (AMD EPYC).", "PBEsol+U search for the lowest filling of the orbitals, 2 runs (16 atoms, 15 k-points, spin-polarised, light settings): 11 to 12 s each on 4 vCPUs (AMD EPYC).", "PBEsol+U single point with band energies, 2 runs (16 atoms, 120 k-points, spin-polarised): 17 s (bands at 5 k-points) and 45 s (bands at 109 k-points) on 16 vCPUs (AMD EPYC).", "HSE06 DFPT permittivity and Born charges with their ground state, unfinished (16 atoms, 98 k-points, spin-polarised): 10 h on 32 vCPUs (AMD EPYC).", "Together these used 357 vCPU-hours."]}}